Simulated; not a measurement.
{"formula": "Ni3Sn4", "space_group": "C2/m", "property": "the elastic constants, and the bulk, shear and Young's moduli", "method": {"name": "small strains, starting from the crystal as relaxed in PBE+D3", "program": "our DFT code", "run_in": "PBE+D3", "as_run": ["Our DFT code strained the relaxed crystal, in PBE+D3."], "in_general": "The cell is strained slightly along each independent direction, its atoms are relaxed, and the elastic constants are read from the stresses, in the ground state's own method and magnetic order. The moduli are Hill's means for a dense polycrystal at 0 K. They say how a perfect crystal gives at first, and nothing of when it yields or breaks. Our DFT code, VASP or ABINIT gives the forces and stresses, and our own scripts fit the constants to them. Outside our DFT code they also relax the atoms, and they correct VASP's stress for its cutoff."}, "notes": ["Our DFT code strained the relaxed crystal, in PBE+D3."], "values": {"bulk_modulus_in_GPa": 109, "shear_modulus_in_GPa": 54, "Young's_modulus_in_GPa": 138}, "structure": {"cell": {"a": 12.152, "b": 4.048, "c": 5.216, "beta": 105.29}, "sites": [["Ni", "2a", 0, 0, 0], ["Ni", "4i", 0.2161, 0, 0.3354], ["Sn", "4i", 0.1712, 0, 0.8111], ["Sn", "4i", 0.4284, 0, 0.6868]], "relaxed_in": "PBE+D3", "starting_structure": "a measured one from the Crystallography Open Database"}, "notes_on_the_results": {"notes": ["Elastic constants in GPa (atoms relaxed under strains of about 2%, x along a and y in the plane of a and b): C₁₁ = 195, C₁₂ = 72.0, C₁₃ = 67.0, C₂₂ = 166, C₂₃ = 85.9, C₃₃ = 179, C₄₄ = 67.9, C₅₅ = 55.2, C₆₆ = 50.2, C₁₅ = −25.2, C₂₅ = 6.2, C₃₅ = −6.2, C₄₆ = 11.6.", "A polycrystal, by Hill's mean: bulk modulus 109 GPa, shear modulus 53.5 GPa, Young's modulus 138 GPa, Poisson's ratio 0.29."]}, "run_times": {"this_calculation": ["Our DFT code, PBE+D3 relaxation in a fixed cell for the elastic constants, 8 runs (7 atoms, 3,757 k-points): from 78 s (5 steps) to 10 min (6 steps) on 16 vCPUs, summing to 29 min."]}}